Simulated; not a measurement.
{"formula": "Rb4Ni3F10", "space_group": "I4/mmm", "property": "magnetic ordering temperature, exchange couplings and magnons", "method": {"name": "r²SCAN+U (U = 2.4 eV on Ni) fit to collinear orders' energies, with a classical Monte Carlo", "program": "The DFT code and UppASD 6.0.2", "known_error": "On oxides and fluorides with a U it was mostly too low, and came within a quarter of the measured ordering temperature for 7 of 9 in our first test but only 1 of 11 in a second, where it gave 0.1 to 2 times the measured one, and it was far too high for a ferromagnetic iodide."}, "notes": ["The couplings are from the energies of collinear orders, with the relaxed crystal held. 14 runs were made, in cells of up to 34 atoms. The k-meshes have 20 to 49 points.", "The Curie–Weiss temperature is much rougher than an ordering temperature, and can have the wrong sign where couplings compete.", "A coupling's neighbours are the number of such pairs that an atom of its first site has, on average.", "With the same couplings, quantum spins S would have mean-field and Curie–Weiss temperatures (S + 1)/S times as large as these classical ones.", "With a U the couplings and magnons may still be too strong. Classical spins order too low, which can hide that in the temperature.", "An element's sites are numbered as they come in the structure.", "The remaining notes are on the crystal's structure and ground state.", "In our tests on five chlorides and bromides, the gap in r²SCAN with a U was up to 1.5 eV too narrow. We have tested no fluoride, whose gap may be several eV too narrow.", "r²SCAN+U can choose the wrong magnetic order, or give one to a crystal that really has none."], "caution": "Some of these results are doubtful; see the notes after them.", "structure": {"cell": {"a": 4.084, "c": 30.013}, "sites": [["Rb", "4e", 0, 0, 0.2974], ["Rb", "4e", 0, 0, 0.4322], ["Ni", "2a", 0, 0, 0], ["Ni", "4e", 0, 0, 0.136], ["F", "4c", 0, 0.5, 0], ["F", "4e", 0, 0, 0.0679], ["F", "4e", 0, 0, 0.2026], ["F", "8g", 0, 0.5, 0.136]], "relaxed_in": "r²SCAN+U (U = 2.4 eV on Ni)", "starting_structure": "a calculated one from the Alexandria database"}, "values": {"neel_temperature_K": 123, "mean_field_temperature_K": 213, "curie_weiss_temperature_K": -222, "model_keeps_the_order": true, "magnon_bandwidth_meV": 58, "fastest_magnon_speed_km_per_s": 21, "mean_spins_with_what_they_induce_μB": {"Ni1": 2.0, "Ni2": 2.0}, "chief_couplings": [{"pair": "Ni1–Ni2", "distance_Å": 4.08, "neighbours": 2, "spins": "opposed", "J_meV": -9.9}, {"pair": "Ni1–Ni2", "distance_Å": 5.77, "neighbours": 8, "spins": "parallel", "J_meV": -0.16}, {"pair": "Ni1–Ni1", "distance_Å": 4.08, "neighbours": 4, "spins": "opposed", "J_meV": -10.5}, {"pair": "Ni1–Ni1", "distance_Å": 5.77, "neighbours": 4, "spins": "parallel", "J_meV": -0.16}, {"pair": "Ni2–Ni2", "distance_Å": 4.08, "neighbours": 4, "spins": "opposed", "J_meV": -10.8}, {"pair": "Ni2–Ni2", "distance_Å": 5.77, "neighbours": 4, "spins": "parallel", "J_meV": -0.13}]}, "ground_state": {"method": "r²SCAN+U", "program": "dft", "energy_above_hull_meV_per_atom": 0, "magnetic_order": "antiferromagnetic"}, "notes_on_the_results": {"notes": ["They are fitted to E = −Σ J e·e over pairs of unit vectors, so a positive J favours parallel spins. There are 8 couplings, out to 7.4 Å, which take in those of longer bonds. Of the couplings, 2 are too small to tell from none, and taken as none. The fit misses the energies by 0.04 meV per spin, where those energies span 56 meV per spin.", "All of one atom's couplings add up to: Ni1 +59.8, Ni2 +51.9 meV. In such a sum each counts as positive where it favours this order. In the model, parallel spins lie 56 meV per spin above this order, with the structure held.", "In the model this order is stable against every small turn, so no spiral, canting or other order lies lower.", "In one direction its order has next to no stiffness, since its layers or chains are hardly coupled or since couplings cancel, and a lone layer or chain of such spins never quite orders. So the Monte Carlo's figure is only an estimate: the temperature at which the order spreads across the finite sample that was simulated, or across one of its layers. Whether and where the real crystal orders would depend on its anisotropy and on quantum fluctuations, which are left out.", "The magnons are from linear spin-wave theory without anisotropy. The long waves' speed in the slowest direction couldn't be settled."]}, "run_times": {"this_property": ["r²SCAN+U single point, 9 runs (spin-polarised): from 15 s (17 atoms, 49 k-points) to 61 s (34 atoms, 20 k-points) on 4 vCPUs (Intel Xeon), summing to 5.8 min.", "r²SCAN+U single point, 5 runs (34 atoms, 36 k-points, spin-polarised): 20 to 78 s each on 16 vCPUs (Intel Xeon), summing to 3.0 min.", "UppASD, classical Heisenberg Monte Carlo temperature scan with the model's ground state and spin waves (6 spins and 44 couplings per cell, supercells of some thousands of spins): 46 s on 16 vCPUs (AMD EPYC).", "Together these used 83 vCPU-minutes."]}}